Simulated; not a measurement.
{"formula": "HfV6Sn4", "space_group": "R-3m", "property": "relaxed structure and formation energy", "method": {"name": "r²SCAN", "program": "dft", "known_error": "On magnetic metals in our tests, it missed measured formation enthalpies by 0.08 eV per atom and volumes by 2% on average. Its competing phases and elements may have used any of our builds. Put on one zero, their energies agreed within 0.13 meV per atom in nine of ten, but about one magnetic run in fifty ended in another state."}, "notes": ["A learned potential took the relaxation's first steps, and DFT finished it. No distortion of lower symmetry was looked for, except any that an order of spins or orbitals brings, so the crystal may be unstable against one.", "The values with spin–orbit coupling rest on a further run, with no atom moved and the spins started along c. All the others leave it out.", "The hull is built from a list of measured and predicted phases of these elements, in the same method. Most of those were relaxed by a learned potential and then loosely by DFT, which in a few left the potential's cell as it was.", "In our tests the cohesive energies of 22 transition metals missed by 0.4 eV per atom on average, and a compound carries its elements' errors in proportion.", "The states at the Fermi level are averaged over about 0.1 eV.", "A label such as Sn1 counts that element's sites, in the structure's order.", "The formation energy is relative to hcp Hf, bcc V and grey Sn.", "Our list of phases has no other structure of this formula, so none was compared.", "r²SCAN puts grey tin, the reference for Sn, about 0.1 eV per atom too far below white tin, the metal (against the real difference in Mehl et al., arXiv:2010.07168). So a metal's formation energy can be about 0.1 eV too high for each Sn atom, as our fit to measured intermetallics also finds, with a wide scatter. That changes its energy above the hull only where elemental Sn is a competing phase.", "r²SCAN can give a metal moments that are too large, or that the real one lacks, and can choose the wrong order."], "caution": "Some of these results are doubtful; see the notes after them.", "values": {"formation_energy_eV_per_atom": -0.166, "energy_above_hull_meV_per_atom": 55, "cohesive_energy_eV_per_atom": 4.48, "band_gap_eV": 0.0, "states_at_fermi_level_per_eV_per_atom": 0.43, "unenhanced_sommerfeld_coefficient_mJ_per_K2_per_mol_of_atoms": 1.01, "density_g_per_cm3": 8.38, "volume_Å3_per_atom": 17.27, "magnetic_order": "ferrimagnetic", "kind_of_order_is_decided_in_this_method": false, "net_moment_μB_per_formula_unit": 0.36, "formation_energy_with_spin_orbit_eV_per_atom": -0.166, "band_gap_with_spin_orbit_eV": 0.0, "states_at_fermi_level_with_spin_orbit_per_eV_per_atom": 0.42, "dimensions_of_bonding": 3, "is_polar": false, "nearest_neighbours_Å": {"V–V": 2.52, "V–Sn": 2.74, "Hf–Sn": 2.83}, "neighbours": {"Hf": "8 Sn (2 at 2.83 and 6 at 3.17 Å, the nearest two 180° apart)", "V": "6 V (2 at 2.52, 2 at 2.97 and 2 at 3.04 Å) and 5 Sn at 2.74 to 2.81 Å", "Sn1": "9 V (3 at 2.74 and 6 at 2.80 Å) and 1 Hf at 2.83 Å", "Sn2": "6 V (3 at 2.79 and 3 at 2.81 Å), 3 Hf at 3.17 Å and 3 Sn at 3.18 Å"}, "shortest_distances_of_other_pairs_Å": {"Hf–V": 3.59}, "lowest_mixture_of_other_formulas": [{"formula": "HfV6Sn6", "space_group": "P6/mmm", "share_of_atoms": 0.394, "formation_energy_eV_per_atom": -0.202, "structure_is_by_analogy": true}, {"formula": "V2Sn", "space_group": "I4/mmm", "share_of_atoms": 0.364, "formation_energy_eV_per_atom": -0.17, "structure_is_from": "OQMD"}, {"formula": "HfV2Sn", "space_group": "Fm-3m", "share_of_atoms": 0.242, "formation_energy_eV_per_atom": -0.328, "structure_is_from": "our own calculations"}], "energy_above_that_mixture_meV_per_atom": 55}, "structure": {"cell": {"a": 5.494, "c": 21.807}, "sites": [["Hf", "3a", 0, 0, 0], ["V", "18h", 0.1531, 0.8469, 0.4389], ["Sn", "6c", 0, 0, 0.1298], ["Sn", "6c", 0, 0, 0.3296]], "relaxed_in": "r²SCAN", "before_relaxation": {"source": "a calculated one from the Open Quantum Materials Database", "space_group": "R-3m", "cell": {"a": 5.499, "c": 21.728}, "sites": [["Hf", "3a", 0, 0, 0], ["V", "18h", 0.1476, 0.8524, 0.4392], ["Sn", "6c", 0, 0, 0.131], ["Sn", "6c", 0, 0, 0.3281]]}}, "notes_on_the_results": {"notes": ["The magnetic order is undecided, since the lowest states are too close to rank with confidence.", "In its magnetic order, a distortion strains the crystal by up to 0.4% and shifts atoms by up to 0.03 Å, which is averaged out in the structure that is given."]}, "run_times": {"relaxation_and_ground_state": ["The learned potential PET-OMat, first guess at the structure, which DFT may not use (11 atoms): 8 s on 4 vCPUs (Intel Xeon).", "r²SCAN single point, 6 runs (11 atoms): from 9 s (245 k-points, light settings) to 29 s (245 k-points, spin-polarised, light settings) on 4 vCPUs (AMD EPYC), summing to 1.8 min.", "r²SCAN single point, 12 runs (spin-polarised): from 13 s (11 atoms, 245 k-points, light settings) to 79 s (22 atoms, 128 k-points, light settings) on 16 vCPUs (AMD EPYC), summing to 6.4 min.", "r²SCAN relaxation, 4 runs (11 atoms, 196 k-points): from 11 s (6 steps) to 57 s (spin-polarised, 7 steps) on 16 vCPUs (AMD EPYC), summing to 2.0 min.", "r²SCAN single point (11 atoms, 108 k-points, spin-polarised): 99 s on 4 vCPUs (AMD EPYC).", "r²SCAN single point with band energies (11 atoms, 486 k-points, bands at 320 k-points, spin-polarised): 52 s on 16 vCPUs (AMD EPYC).", "r²SCAN single point with density of states (11 atoms, 98 k-points, 784-point k-mesh for the density of states, spin-polarised): 29 s on 16 vCPUs (AMD EPYC).", "r²SCAN+SOC single point with density of states (11 atoms, 98 k-points, 784-point k-mesh for the density of states): 79 s on 16 vCPUs (AMD EPYC).", "Together these used 3.2 vCPU-hours."]}}